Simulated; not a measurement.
{"formula": "Ca2NiGe", "space_group": "R3m", "property": "one free layer's structure and bands, and the energy to peel it off the crystal", "method": {"name": "r²SCAN+rVV10", "program": "dft", "known_error": "In our tests its exfoliation energies lay within the wide scatter of measurements for three crystals and 35% under the one measurement for a fourth, and of gapless layers only graphene has been compared, whose work function it put 0.3 eV too low."}, "notes": ["Energies are for each Å² that the layer has in the crystal.", "The layer's values leave out spin–orbit coupling.", "The layer was relaxed with about 14 Å of vacuum between its images, keeping its symmetry, and wasn't tested for distortions or unstable vibrations. Its cell is converged to about 0.3% by its stress, with any steps made between relaxations in fixed cells.", "The space group and the ground state are the bulk crystal's, as are the sizes of the errors in the later notes, though their warnings about the method hold for the layer too."], "caution": "Some of these results are doubtful; see the notes after them.", "structure": {"free_layer": {"layer_group_in_its_standard_setting": "p-6m2", "cell": {"a": 4.16, "b": 4.16, "gamma": 120.0}, "columns": ["element", "x", "y", "height_Å"], "atoms": [["Ca", 0.0, 0.0, -1.755], ["Ca", 0.0, 0.0, 1.755], ["Ni", 0.3333, 0.6667, 0.0], ["Ge", 0.6667, 0.3333, 0.0]], "relaxed_in": "r²SCAN+rVV10"}, "bulk_crystal": {"cell": {"a": 4.078, "c": 22.385}, "sites": [["Ca", "3a", 0, 0, 0], ["Ca", "3a", 0, 0, 0.1696], ["Ni", "3a", 0, 0, 0.4177], ["Ge", "3a", 0, 0, 0.7516]], "relaxed_in": "r²SCAN+rVV10", "starting_structure": "a calculated one from the Alexandria database"}}, "values": {"exfoliation_energy_meV_per_Å2": 48.4, "exfoliation_energy_meV_per_atom": 174, "layer_band_gap_eV": 0.0, "layer_states_at_fermi_level_per_eV_per_atom": 0.49, "layer_work_function_eV": 2.85, "layer_magnetic_order": "none", "layer_thickness_between_outermost_nuclei_Å": 3.51, "layer_strain_when_freed_percent": 2.0, "layer_spacing_in_the_crystal_Å": 7.46, "shortest_contact_between_layers_Å": 4.36}, "ground_state": {"method": "r²SCAN+rVV10", "program": "dft", "energy_above_hull_meV_per_atom": 92, "magnetic_order": "none"}, "notes_on_the_results": {"notes": ["Those differ slightly, which adds to the error of any difference between the runs, and can by itself fail a check.", "The shortest contact between the crystal's layers is Ca–Ca, which may be partly a chemical bond, unlike those in the van der Waals crystals of our tests."]}, "run_times": {"this_property": ["r²SCAN+rVV10 single point (4 atoms, 1,764 k-points): 43 s on 4 vCPUs (AMD EPYC).", "r²SCAN+rVV10 single point (4 atoms, 1,764 k-points): 30 s on 16 vCPUs (AMD EPYC).", "r²SCAN+rVV10 single point, 4 runs (4 atoms, cell with vacuum): from 20 s (169 k-points) to 2.1 min (196 k-points, spin-polarised) on 4 vCPUs (AMD EPYC), summing to 4.8 min.", "r²SCAN+rVV10 relaxation in a fixed cell, 3 runs (4 atoms, 196 k-points, cell with vacuum): from 53 s (3 steps) to 68 s (4 steps) on 4 vCPUs (AMD EPYC), summing to 3.1 min.", "r²SCAN+rVV10 single point with band energies (4 atoms, 169 k-points, bands at 98 k-points, cell with vacuum): 33 s on 4 vCPUs (AMD EPYC).", "Together these used 45 vCPU-minutes."]}}